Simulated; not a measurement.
{"material": "Mo on In₂AsP(001)", "family": "semiconductors under one contact", "design": {"semiconductor": "In2AsP", "face": "(001)", "contact": "Mo"}, "name": "Mo on In₂AsP(001)", "semiconductor": "In2AsP", "semiconductor_face": "(001)", "contact": "Mo", "contact_structure": "bcc", "contact_space_group": "Im-3m", "spin": "none, so any magnetic order is left out", "terminating_element": null, "segregated_element": null, "method": "Periodic cells of alternating semiconductor and contact, each with two interfaces and its own orientation of the contact, which takes the strain. The learned potential PET-MAD chose each cell's endings and arrangement. Our DFT code then relaxed all but the semiconductor's middle in r²SCAN (PAW, 480 eV). A barrier joins r²SCAN's Fermi level to the bulk's HSE06 band edges through the electrostatic potential in that middle, with spin–orbit coupling in the valence edge. It and the interface energy are means of the cell's two interfaces. The interface energy is against the bulk semiconductor and the strained contact, whose strain energy is the learned potential's, at the chemical potentials given, which are in the middle of any range that is left free, and against the pure element for any added atoms. That with no reservoir has each cell at the potentials that favour it least, of those that the two crystals allow with the difference between the two mixed elements held as given. A relaxation has settled once its forces are under 0.12 eV/Å and the next step promises under 0.03 eV, or once they are under 0.35 eV/Å and two steps have gained under 0.03 eV.", "check_against_measurements": {"summary": "The calculated electron barriers were compared with 84 published values, for cleanly laid metals and a few silicides on 16 semiconductors, and their difference between two semiconductors under one contact was 0.42 eV off (root mean square), or 0.38 eV without two partly finished cases. Diamond, SiC, GaN and ZnO were then set aside, as their barriers had been 0.6 to 1.2 eV off in separate checks of changing the contact, and on the other eleven it was 0.30 eV off, against 0.58 eV for predicting none, with barriers that were 0.16 eV too low on average, and nearly 0.4 eV on ZnS, ZnTe and CdTe. The difference between two contacts on one III–V crystal was worse than predicting none, and so was that between two nitrides or other such compounds on Si or Ge. On Ge, counting a later comparison, six of the seven contacts that were calculated under 0.35 eV measure 0.49 to 0.60. The ordered alloys, InAs, GaSb, AlSb, AlP, BP, BAs, BeTe, CdSe, the polar faces of CdS, compound contacts on any of these but Si and Ge, hole barriers, interface energies and the effect of changing the face are unchecked.", "properties": {"electron barrier": {"bar": "missed, with an error in a change of 0.42 eV, against a bar of 0.40 and 1.50 for predicting no change, once two partly finished cases are counted", "least_change_taken_as_resolved": "0.45 eV"}}, "failed": {"a barrier's change between two contacts on one III–V crystal": "an error in a change of 0.22 eV, against a bar of 0.40 and 0.17 for predicting no change", "a barrier's change between two nitrides or other such compounds on Si or Ge": "an error in a change of 0.36 eV, against a bar of 0.40 and 0.26 for predicting no change"}}, "notes": ["with one cell, the barrier is that of the arrangement found, and another search could give a different one", "arsenic's chemical potential is against its layers as r²SCAN relaxed them, which lie much further apart than in grey arsenic", "every interface is clean and at 0 K; the search lets the outer 3 to 4 Å of each crystal mix, which for a reactive metal can take up most or all of the contact, as that may be only 11 Å thick", "the search is short and can miss the lowest arrangement, and the barriers have no image lowering or band bending", "the k-mesh is shifted to leave out the zone's centre, so states at a band's very edge aren't sampled; a negative barrier means that the Fermi level lies in the band, and its size is rough", "VASP supplied the band edges' small steps from the k-mesh to the true extrema, and the spin–orbit shift", "the two mixed elements' chemical potentials differ as the energies of formation of InAs and InP do, or as nearly as the contact allows", "In₂AsP is an ordered crystal, which stands for the alloy with equal parts"], "caution": "Some of these results are doubtful; see the notes after them.", "electron_barrier_eV": -0.05, "hole_barrier_eV": 0.8, "hse06_band_gap_eV": 0.75, "interface_energy_J_per_m2": 0.69, "interface_energy_with_no_reservoir_J_per_m2": 0.86, "values_are": "means over the cells", "cells_without_a_result": 0, "barrier_standard_error_eV": 0.14, "barrier_standard_error_is": "from the 0.14 eV by which such a contact's cells usually scatter", "chemical_potentials_against_the_elements_eV": {"In": -0.37, "As": -0.39, "P": -0.37, "Mo": 0.0}, "cells": [{"contact_face": "(100)", "contact_strains_percent": [0.5, 0.5], "area_angstrom2": 90.2, "formula": "As21In43Mo72P27", "electron_barrier_eV": -0.05, "hole_barrier_eV": 0.8, "interface_energy_J_per_m2": 0.69, "k_mesh": [4, 4, 1], "largest_force_eV_per_angstrom": 0.116, "relaxation_settled": true, "thickest_mixed_layer_angstrom": 0.0, "contact_atoms": 72, "contact_atoms_over_3.6_angstrom_from_the_semiconductors": 38, "structure_from_the_learned_potential": {"lattice_angstrom": [[-8.495, 4.248, 0.0], [-4.247, -8.496, 0.0], [-0.146, -2.098, 38.889]], "species": ["Mo", "Mo", "Mo", "Mo", "Mo", "Mo", "Mo", "Mo", "Mo", "Mo", "Mo", "Mo", "Mo", "Mo", "Mo", "Mo", "Mo", "Mo", "Mo", "Mo", "Mo", "Mo", "Mo", "Mo", "Mo", "Mo", "Mo", "P", "P", "P", "P", "P", "P", "P", "In", "In", "In", "In", "In", "As", "As", "As", "As", "As", "In", "In", "In", "In", "In", "P", "P", "P", "P", "P", "In", "In", "In", "In", "In", "As", "As", "As", "As", "As", "In", "In", "In", "In", "In", "P", "P", "P", "P", "P", "In", "In", "In", "In", "In", "As", "As", "As", "As", "As", "In", "In", "In", "In", "In", "P", "P", "P", "P", "P", "In", "In", "In", "In", "In", "As", "As", "As", "As", "As", "In", "In", "In", "In", "In", "In", "In", "In", "As", "P", "P", "P", "P", "P", "Mo", "Mo", "Mo", "Mo", "Mo", "Mo", "Mo", "Mo", "Mo", "Mo", "Mo", "Mo", "Mo", "Mo", "Mo", "Mo", "Mo", "Mo", "Mo", "Mo", "Mo", "Mo", "Mo", "Mo", "Mo", "Mo", "Mo", "Mo", "Mo", "Mo", "Mo", "Mo", "Mo", "Mo", "Mo", "Mo", "Mo", "Mo", "Mo", "Mo", "Mo", "Mo", "Mo", "Mo", "Mo"], "cartesian_positions_angstrom": [[-2.823, -4.953, -18.113], [-5.666, -3.535, -18.114], [-7.086, -6.362, -18.119], [-1.405, -2.124, -18.116], [-8.492, -2.121, -18.079], [-9.905, -4.95, -18.078], [-7.079, 0.711, -18.081], [-4.239, -7.784, -18.07], [-4.252, -0.703, -18.069], [-3.551, -2.821, -16.573], [-4.943, -5.667, -16.57], [-6.385, -1.416, -16.558], [-10.602, -2.823, -16.558], [-2.123, 0.005, -16.547], [-4.963, 1.421, -16.544], [-7.778, 2.838, -16.543], [-9.195, -0.013, -16.498], [-7.788, -4.224, -16.501], [-5.611, -3.506, -15.012], [-2.882, -4.972, -15.011], [-7.051, -6.386, -14.964], [-1.439, -2.095, -14.967], [-8.491, -2.114, -14.878], [-7.039, 0.692, -14.906], [-9.946, -4.923, -14.904], [-4.226, -7.763, -14.764], [-4.264, -0.714, -14.762], [-2.122, 0.007, -13.929], [-10.586, -2.725, -13.912], [-6.4, -1.504, -13.91], [-7.819, 2.732, -13.885], [-4.924, 1.532, -13.883], [-3.472, -2.859, -13.859], [-5.02, -5.619, -13.86], [-8.627, -0.148, -12.518], [-8.362, -4.112, -12.524], [-12.607, -4.004, -11.88], [-4.37, -0.218, -11.879], [-4.245, -4.235, -11.723], [-6.529, -4.193, -10.519], [-10.459, -0.04, -10.51], [-10.384, -4.234, -10.544], [-6.599, -0.009, -10.554], [-2.116, 0.008, -10.486], [-6.372, 2.123, -8.986], [-10.592, -2.175, -8.932], [-6.392, -6.345, -8.938], [-6.398, -2.06, -8.936], [-2.103, -2.133, -8.935], [-8.495, -6.372, -7.501], [-8.495, -2.124, -7.501], [-4.247, -6.372, -7.501], [-4.247, -2.124, -7.501], [-8.495, 2.124, -7.501], [-8.495, -4.248, -6.048], [-8.495, 0.0, -6.048], [-4.247, -4.248, -6.048], [-4.247, 0.0, -6.048], [0.0, 0.0, -6.048], [-10.618, -4.248, -4.501], [-10.618, 0.0, -4.501], [-6.371, -4.248, -4.501], [-6.371, 0.0, -4.501], [-2.124, 0.0, -4.501], [-6.371, 2.124, -2.952], [-10.618, -2.124, -2.952], [-6.371, -6.372, -2.952], [-6.371, -2.124, -2.952], [-2.124, -2.124, -2.952], [-8.495, -6.372, -1.5], [-8.495, -2.124, -1.5], [-4.247, -6.372, -1.5], [-4.247, -2.124, -1.5], [-8.495, 2.124, -1.5], [-8.495, -4.248, -0.047], [-8.495, 0.0, -0.047], [-4.247, -4.248, -0.047], [-4.247, 0.0, -0.047], [0.0, 0.0, -0.047], [-10.618, -4.248, 1.5], [-10.618, 0.0, 1.5], [-6.371, -4.248, 1.5], [-6.371, 0.0, 1.5], [-2.124, 0.0, 1.5], [-6.371, 2.124, 3.048], [-10.618, -2.124, 3.048], [-6.371, -6.372, 3.048], [-6.371, -2.124, 3.048], [-2.124, -2.124, 3.048], [-8.495, -6.372, 4.501], [-8.495, -2.124, 4.501], [-4.247, -6.372, 4.501], [-4.247, -2.124, 4.501], [-8.495, 2.124, 4.501], [-8.495, -4.248, 5.954], [-8.495, 0.0, 5.954], [-4.247, -4.248, 5.954], [-4.247, 0.0, 5.954], [0.0, 0.0, 5.954], [-10.618, -4.248, 7.501], [-10.618, 0.0, 7.501], [-6.371, -4.248, 7.501], [-6.371, 0.0, 7.501], [-2.124, 0.0, 7.501], [-6.704, 2.123, 8.987], [-11.34, -2.166, 9.02], [-5.707, -6.322, 9.048], [-6.087, -2.139, 8.851], [-2.296, -2.127, 9.008], [-8.693, 2.846, 10.945], [-4.343, -2.789, 11.028], [-7.33, -1.407, 11.176], [-5.876, 1.417, 11.522], [-4.362, 4.321, 11.841], [-2.961, -0.029, 11.863], [-1.535, 2.859, 11.687], [-7.223, 5.674, 11.706], [-10.029, 0.059, 11.931], [-3.662, 2.152, 12.792], [-9.434, -2.12, 12.929], [-0.839, 0.78, 12.838], [-3.675, -4.985, 12.829], [-2.252, -2.1, 12.956], [-6.484, 3.596, 12.865], [-5.054, -0.617, 12.983], [-6.491, -3.619, 12.955], [-7.933, 0.728, 12.983], [-4.382, -2.801, 14.457], [-7.2, -1.384, 14.463], [-8.628, 2.853, 14.453], [-5.803, 1.44, 14.492], [-1.553, 2.86, 14.492], [-4.382, 4.27, 14.477], [-2.976, 0.028, 14.506], [-7.232, 5.69, 14.508], [-10.055, 0.026, 14.552], [-3.681, 2.147, 16.02], [-9.335, -2.094, 16.051], [-3.682, -4.928, 16.03], [-5.1, -0.686, 16.07], [-2.266, -2.096, 16.065], [-0.848, 0.729, 16.048], [-7.923, 0.737, 16.072], [-6.512, 3.564, 16.048], [-6.508, -3.509, 16.073], [-4.391, -2.805, 17.624], [-2.971, 0.024, 17.623], [-1.557, 2.858, 17.614], [-10.049, 0.028, 17.639], [-8.633, 2.86, 17.62], [-7.22, 5.686, 17.618], [-7.218, -1.39, 17.623], [-5.805, 1.443, 17.629], [-4.387, 4.275, 17.622], [-3.679, -4.93, 19.206], [-2.265, -2.096, 19.227], [-0.853, 0.736, 19.213], [-9.345, -2.095, 19.231], [-7.929, 0.733, 19.225], [-6.509, 3.568, 19.211], [-6.516, -3.514, 19.216], [-5.094, -0.676, 19.225], [-3.681, 2.149, 19.223]]}, "structure_relaxed_in_r2scan": {"lattice_angstrom": [[-8.495, 4.248, 0.0], [-4.247, -8.496, 0.0], [-0.146, -2.103, 38.86]], "species": ["Mo", "Mo", "Mo", "Mo", "Mo", "Mo", "Mo", "Mo", "Mo", "Mo", "Mo", "Mo", "Mo", "Mo", "Mo", "Mo", "Mo", "Mo", "Mo", "Mo", "Mo", "Mo", "Mo", "Mo", "Mo", "Mo", "Mo", "P", "P", "P", "P", "P", "P", "P", "In", "In", "In", "In", "In", "As", "As", "As", "As", "As", "In", "In", "In", "In", "In", "P", "P", "P", "P", "P", "In", "In", "In", "In", "In", "As", "As", "As", "As", "As", "In", "In", "In", "In", "In", "P", "P", "P", "P", "P", "In", "In", "In", "In", "In", "As", "As", "As", "As", "As", "In", "In", "In", "In", "In", "P", "P", "P", "P", "P", "In", "In", "In", "In", "In", "As", "As", "As", "As", "As", "In", "In", "In", "In", "In", "In", "In", "In", "As", "P", "P", "P", "P", "P", "Mo", "Mo", "Mo", "Mo", "Mo", "Mo", "Mo", "Mo", "Mo", "Mo", "Mo", "Mo", "Mo", "Mo", "Mo", "Mo", "Mo", "Mo", "Mo", "Mo", "Mo", "Mo", "Mo", "Mo", "Mo", "Mo", "Mo", "Mo", "Mo", "Mo", "Mo", "Mo", "Mo", "Mo", "Mo", "Mo", "Mo", "Mo", "Mo", "Mo", "Mo", "Mo", "Mo", "Mo", "Mo"], "cartesian_positions_angstrom": [[-2.82, -4.962, -18.105], [-5.668, -3.528, -18.105], [-7.081, -6.36, -18.105], [-1.406, -2.131, -18.101], [-8.492, -2.12, -18.089], [-9.908, -4.941, -18.085], [-7.07, 0.704, -18.085], [-4.235, -7.786, -18.087], [-4.25, -0.705, -18.087], [-3.556, -2.822, -16.551], [-4.932, -5.668, -16.555], [-6.371, -1.414, -16.549], [-10.611, -2.828, -16.552], [-2.118, 0.004, -16.535], [-4.959, 1.408, -16.537], [-7.776, 2.843, -16.535], [-9.193, -0.022, -16.509], [-7.789, -4.219, -16.514], [-5.596, -3.517, -14.997], [-2.892, -4.978, -14.997], [-7.05, -6.382, -14.972], [-1.437, -2.11, -14.968], [-8.492, -2.12, -14.863], [-7.001, 0.692, -14.934], [-9.975, -4.929, -14.93], [-4.249, -7.782, -14.843], [-4.239, -0.71, -14.844], [-2.122, 0.004, -13.913], [-10.636, -2.764, -13.94], [-6.346, -1.48, -13.94], [-7.838, 2.71, -13.853], [-4.893, 1.547, -13.848], [-3.441, -2.844, -13.824], [-5.05, -5.648, -13.82], [-8.585, -0.398, -12.472], [-8.408, -3.865, -12.477], [-12.632, -3.937, -11.935], [-4.356, -0.307, -11.936], [-4.25, -4.247, -11.722], [-6.542, -4.217, -10.522], [-10.453, -0.028, -10.522], [-10.41, -4.228, -10.559], [-6.58, -0.016, -10.562], [-2.123, 0.001, -10.5], [-6.372, 2.125, -9.002], [-10.597, -2.162, -8.95], [-6.393, -6.364, -8.948], [-6.393, -2.083, -8.951], [-2.102, -2.129, -8.948], [-8.495, -6.372, -7.501], [-8.495, -2.124, -7.501], [-4.247, -6.372, -7.501], [-4.247, -2.124, -7.501], [-8.495, 2.124, -7.501], [-8.495, -4.248, -6.048], [-8.495, 0.0, -6.048], [-4.247, -4.248, -6.048], [-4.247, 0.0, -6.048], [0.0, 0.0, -6.048], [-10.618, -4.248, -4.501], [-10.618, 0.0, -4.501], [-6.371, -4.248, -4.501], [-6.371, 0.0, -4.501], [-2.124, 0.0, -4.501], [-6.371, 2.124, -2.952], [-10.618, -2.124, -2.952], [-6.371, -6.372, -2.952], [-6.371, -2.124, -2.952], [-2.124, -2.124, -2.952], [-8.495, -6.372, -1.5], [-8.495, -2.124, -1.5], [-4.247, -6.372, -1.5], [-4.247, -2.124, -1.5], [-8.495, 2.124, -1.5], [-8.495, -4.248, -0.047], [-8.495, 0.0, -0.047], [-4.247, -4.248, -0.047], [-4.247, 0.0, -0.047], [0.0, 0.0, -0.047], [-10.618, -4.248, 1.5], [-10.618, 0.0, 1.5], [-6.371, -4.248, 1.5], [-6.371, 0.0, 1.5], [-2.124, 0.0, 1.5], [-6.371, 2.124, 3.048], [-10.618, -2.124, 3.048], [-6.371, -6.372, 3.048], [-6.371, -2.124, 3.048], [-2.124, -2.124, 3.048], [-8.495, -6.372, 4.501], [-8.495, -2.124, 4.501], [-4.247, -6.372, 4.501], [-4.247, -2.124, 4.501], [-8.495, 2.124, 4.501], [-8.495, -4.248, 5.954], [-8.495, 0.0, 5.954], [-4.247, -4.248, 5.954], [-4.247, 0.0, 5.954], [0.0, 0.0, 5.954], [-10.618, -4.248, 7.501], [-10.618, 0.0, 7.501], [-6.371, -4.248, 7.501], [-6.371, 0.0, 7.501], [-2.124, 0.0, 7.501], [-6.746, 2.127, 8.998], [-11.322, -2.148, 9.045], [-5.72, -6.35, 9.079], [-6.271, -2.14, 8.885], [-2.335, -2.132, 9.078], [-8.695, 2.864, 10.991], [-4.396, -2.765, 11.06], [-7.362, -1.364, 11.212], [-5.896, 1.412, 11.549], [-4.358, 4.339, 11.858], [-2.948, -0.012, 11.903], [-1.519, 2.913, 11.711], [-7.25, 5.623, 11.724], [-10.032, 0.062, 11.958], [-3.67, 2.152, 12.839], [-9.437, -2.111, 12.958], [-0.848, 0.801, 12.879], [-3.662, -4.987, 12.868], [-2.25, -2.093, 13.001], [-6.466, 3.58, 12.898], [-5.069, -0.623, 13.017], [-6.499, -3.577, 12.988], [-7.937, 0.748, 13.028], [-4.372, -2.8, 14.482], [-7.212, -1.382, 14.485], [-8.642, 2.855, 14.493], [-5.789, 1.45, 14.502], [-1.558, 2.861, 14.495], [-4.388, 4.269, 14.501], [-2.98, 0.036, 14.53], [-7.229, 5.69, 14.512], [-10.058, 0.029, 14.566], [-3.681, 2.149, 16.062], [-9.338, -2.095, 16.073], [-3.684, -4.926, 16.066], [-5.096, -0.684, 16.092], [-2.27, -2.1, 16.09], [-0.849, 0.731, 16.067], [-7.924, 0.733, 16.096], [-6.515, 3.563, 16.071], [-6.511, -3.507, 16.086], [-4.398, -2.806, 17.614], [-2.97, 0.03, 17.616], [-1.56, 2.855, 17.608], [-10.055, 0.023, 17.626], [-8.63, 2.86, 17.617], [-7.217, 5.694, 17.609], [-7.227, -1.392, 17.617], [-5.796, 1.439, 17.617], [-4.388, 4.27, 17.606], [-3.678, -4.929, 19.218], [-2.265, -2.101, 19.23], [-0.854, 0.73, 19.219], [-9.339, -2.104, 19.221], [-7.929, 0.724, 19.236], [-6.521, 3.561, 19.215], [-6.502, -3.511, 19.223], [-5.099, -0.677, 19.232], [-3.684, 2.154, 19.214]]}}], "notes_on_the_results": {"notes": ["in cell 1 the two interfaces together are rich in the semiconductor's anions, as the search could choose among a face's endings and add atoms; a real contact with fewer to draw on could have another barrier", "at electron barriers under 0.10 eV the Fermi level is inside r²SCAN's own conduction band, whose electrons may hold the barrier up", "the search could add or remove atoms at the chemical potentials given, as if from a reservoir, and the interface energy includes what that gained; had the two crystals been their only source, with pure elements left over or the alloy's proportions shifted, the same cells would give 0.86 J/m², or less if those elements reacted in turn", "along (001) this ordered alloy is a stack of pure planes, and the search tried only three of each face's four endings, so which parent compound's layer meets the contact, and a surplus of up to a plane, may come from that limit or from only a slight preference"]}, "run_times": ["structure search with the learned potential PET-MAD, 7 runs (73 to 211 atoms): 382 to 1,135 s each on 16 vCPUs (AMD EPYC, Intel Xeon).", "r²SCAN relaxation in our DFT code (163 atoms): 410 s on 16 vCPUs (Intel Xeon).", "r²SCAN single point in our DFT code (163 atoms): 687 s on 60 vCPUs (AMD EPYC)."]}